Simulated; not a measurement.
{"film": "amorphous Na₂Si₂O₅", "guest": "Al", "charge": "0", "method": "Plane-wave PAW DFT in our DFT code, at Γ, in fixed periodic cells with one added atom of the guest. Many starts were proposed by a learned potential, and r²SCAN found every structure here, with a cutoff of 330 eV, coarse grids and a held total spin. Energies are single points at those structures, with a free spin and the program's search for lower electronic states, in r²SCAN, r²SCAN+rVV10 and PBEsol at 570 eV, and in HSE06 and DD-PBE0 at 510 eV. (The cutoffs are smooth, and the program's warnings quote their upper ends, 10% higher.) Another method may prefer another site, spin or path than r²SCAN's. DD-PBE0 is PBE0 with 1/ε∞ of exact exchange, here 0.44. A full shell with a wide gap was tested for a magnetic state only in r²SCAN. There is no spin–orbit coupling, and no thermal or zero-point term. A cell's highest filled and lowest empty Kohn–Sham levels are given where they lie at the guest, shifted for its images, which can put them outside the gap.", "cells": "The film is modelled by 6 periodic cells, with no surface, which were chosen from 8 for a low energy, a wide gap and few dangling bonds. First the learned potential PET-MAD-S 1.6 quenched them from the melt at a median rate of about 70 K/ps, with springs to keep hot anions from pairing. r²SCAN, in an earlier build of our DFT code, then aged each by keeping whichever of over 100 local disturbances lowered it, and r²SCAN+rVV10 relaxed it to zero stress. This record uses 2 of them.", "check_against_measurements": "This film and charge haven't been checked. In the method's main check, which it missed, singly charged ions' barriers in SiO₂ and As₂Se₃ were about a quarter too low. Six looser comparisons were from 56% too low to 31% too high, and four disputed or doubtful measurements were missed by factors of 2 to 9.", "known_errors": "Cells' barriers scatter by a median 21% of their mean. A missed chain leaves a barrier too high, and a missed site too low. Searched twice as hard from another seed, 11 barriers under 2.8 eV moved by a mean of 7% (37% at worst). Higher ones are usually too high: 11 moved by a mean of 12% (39% at worst), mostly downwards. The RPA, at r²SCAN's structures, differed from 113 full shells' barriers by a mean of 4%, and VASP's r²SCAN from 14 barriers by 1%. In cells four times as large, 9 barriers at charge +1 moved by a mean of 1.4%, and 3 other saddles weren't found again. Real films have rarer and deeper traps, and other defects, than a few small cells do.", "film_alone": {"atoms_in_a_cell": {"Na": 24, "O": 60, "Si": 24}, "density_g_per_cm3": 2.49, "r²SCAN_permittivity_at_Γ_as_a_median_of_three_cells": {"static": 5.92, "optical": 2.27}, "gap_at_Γ_eV": {"r²SCAN": 4.28, "r²SCAN+rVV10": 4.16, "PBEsol": 3.69, "HSE06": 5.36, "DD-PBE0": 8.0}}, "definitions": "A cell's barrier is the highest top on the lowest chain of hops found that takes the guest from its lowest site to a site at least 10 Å away, and counts from the lowest site. The search, in r²SCAN, pulled the guest from the low sites in many directions, ran elastic bands between some of them, converged the saddles that mattered, and relaxed to both sides of each. The other methods were run only at the first site and r²SCAN's one or two highest tops, so they can miss their own highest. It's that atom's own barrier, with no field and no other defect. The charge is the whole cell's, and the barrier has no correction for its images. The film's strain energy is that of its atoms as they stand, with the guest taken away, over the untouched film. Its lasting change compares the last site with the first, each emptied and relaxed. Two of the film's atoms count as bonded up to 0.33 Å over their covalent radii's sum, unless both are Si, Ge, B or P and they share two or more N, O or C neighbours. A bond is listed as broken or made only if their distance also changes by over 0.5 Å, and a metal's contacts with metals, Si or Ge aren't listed.", "this_charge's_mean_energy_over_the_stablest_at_mid-gap_eV": {"r²SCAN": 4.05, "HSE06": 5.13}, "mean_barrier_eV": {"r²SCAN+rVV10": 3.99, "PBEsol": 3.67, "HSE06": 4.01, "DD-PBE0": 4.25}, "methods_spread_percent_of_r²SCAN's": 15, "methods_agree_on_the_cells'_order": true, "rates": {"about": "log₁₀ of the rate a second of such a move, from each method's mean barrier, with an assumed prefactor of 10¹³ a second, no field, and the film and the charge unchanged. An error of 0.2 eV is 1.5 powers of ten at 400 °C.", "100 °C": {"r²SCAN": -41.0, "r²SCAN+rVV10": -40.9, "PBEsol": -36.6, "HSE06": -41.2, "DD-PBE0": -44.4, "r²SCAN's_slowest_and_fastest_cells": [-49.6, -32.3]}, "400 °C": {"r²SCAN": -16.9, "r²SCAN+rVV10": -16.9, "PBEsol": -14.5, "HSE06": -17.0, "DD-PBE0": -18.8, "r²SCAN's_slowest_and_fastest_cells": [-21.7, -12.1]}}, "by_cell": {"cell 1": {"search": "263 pulls (30 of them drawing together atoms of the film that had lost a bond) and 17 bands met 239 sites and 18 converged saddles, in 17,663 force calls, of which the last 7,599 gained little or nothing.", "barrier_eV": {"r²SCAN+rVV10": 4.67, "PBEsol": 4.47, "HSE06": 4.65, "DD-PBE0": 4.89}, "r²SCAN": {"lowest_site": {"film's_bonds_changed": {"broken": {"Na–O": 8, "Si–O": 2}, "made": {"Na–O": 7, "Si–O": 1}}, "neighbours_Å": "O 1.77, O 1.80, O 1.87, O 1.97, O 1.99", "guest's_Bader_charge_e": 2.59, "cell's_moment_μB": 1.0, "film's_strain_energy_eV": 10.98, "atoms_within_3.6_Å_of_the_guest_xyz": "O -1.35 1.11 -0.24; O -0.45 -1.29 1.16; O 1.51 0.41 -1.03; O -0.61 -1.17 -1.47; O 1.19 0.91 1.31; Si 2.54 0.71 0.32; Na 0.20 0.29 -2.98; Si -2.82 1.45 0.43; Si -0.61 -2.75 -1.55; Na -0.42 1.94 2.55; Si 0.01 -2.51 2.05"}, "highest_top": {"distance_from_the_lowest_site_Å": 3.9, "film's_bonds_changed_since_then": {"broken": {"Na–O": 18}, "made": {"Na–O": 17, "Si–O": 1}}, "neighbours_Å": "O 1.81, O 1.91, O 2.28", "guest's_Bader_charge_e": 1.67, "cell's_moment_μB": 1.0, "guest's_Hirshfeld_moment_μB": 0.46, "lowest_empty_level": {"over_the_film's_valence_edge_eV": 3.22, "share_on_the_guest": 0.39}, "film's_strain_energy_eV": 9.88, "atoms_within_3.6_Å_of_the_guest_xyz": "O 0.88 1.38 -0.77; O 1.48 -0.33 1.17; O 1.22 -1.18 -1.51; O -2.13 -0.87 -1.44; Si 1.07 -1.45 2.25; Na 3.03 0.40 -0.65; O 0.65 -2.77 1.38; Na 1.60 2.41 1.32; Si 0.58 2.67 -1.64; O 0.02 1.70 2.79; O -0.14 -0.96 3.24; Na -3.29 0.91 -0.44; Na -1.37 2.87 1.39; Na -2.40 -1.00 2.36"}, "hops": [{"top_eV": 3.19, "neighbours_at_the_top_Å": "O 1.77, O 1.84, O 1.88, O 2.37, Na 3.23", "next_site_eV": 2.51, "neighbours_there_Å": "O 1.74, O 1.79, O 1.80, O 1.81", "guest_moves_Å": 1.8, "film's_largest_move_Å": 3.9, "lesser_sites_passed": 4}, {"top_eV": 3.19, "neighbours_at_the_top_Å": "O 1.82, O 1.83, O 1.85", "next_site_eV": 2.6, "neighbours_there_Å": "O 1.81, O 1.82, O 1.82", "guest_moves_Å": 1.0, "film's_largest_move_Å": 1.8, "lesser_sites_passed": 2}, {"top_is": "the highest point of a pull or a band, as no saddle converged", "neighbours_at_the_top_Å": "O 1.81, O 1.91, O 2.28", "next_site_eV": 3.4, "neighbours_there_Å": "O 1.82, O 1.87, O 2.07, Na 3.10, Na 3.14, Na 3.36", "guest_moves_Å": 1.5, "film's_largest_move_Å": 1.7, "lesser_sites_passed": 1}, {"top_eV": 3.94, "neighbours_at_the_top_Å": "O 1.82, O 1.91, Na 3.11, Na 3.23, Na 3.30", "next_site_eV": 3.38, "neighbours_there_Å": "O 1.87, O 1.91, O 1.92, Na 3.12, Na 3.26, Na 3.28", "guest_moves_Å": 1.4, "film's_largest_move_Å": 1.7}, {"top_eV": 4.61, "neighbours_at_the_top_Å": "O 1.75, O 1.88, Na 2.92", "next_site_eV": 3.83, "neighbours_there_Å": "O 1.82, O 2.01, Na 3.32, Na 3.33", "guest_moves_Å": 3.6, "film's_largest_move_Å": 2.4, "lesser_sites_passed": 3}, {"top_eV": 4.6, "neighbours_at_the_top_Å": "O 1.95, O 2.10, O 2.32, O 2.36, Na 3.03, Na 3.33", "next_site_eV": 3.09, "neighbours_there_Å": "O 1.79, O 1.84, Na 3.11, Na 3.19", "guest_moves_Å": 2.4, "film's_largest_move_Å": 2.1}], "film's_bonds_changed_at_the_end": {"broken": {"Na–O": 19}, "made": {"Na–O": 24, "Si–O": 1}}, "lasting_change_in_the_film_eV": 0.5}}, "cell 2": {"search": "397 pulls (65 of them drawing together atoms of the film that had lost a bond) and 8 bands met 267 sites and 42 converged saddles, in 21,844 force calls, of which the last 7,959 gained little or nothing.", "barrier_eV": {"r²SCAN": 3.35, "r²SCAN+rVV10": 3.3, "PBEsol": 2.87, "HSE06": 3.37, "DD-PBE0": 3.61}, "r²SCAN": {"lowest_site": {"film's_bonds_changed": {"broken": {"Na–O": 13, "Si–O": 3}, "made": {"Na–O": 10, "Si–O": 1}}, "neighbours_Å": "O 1.72, O 1.74, O 1.75, O 1.76", "guest's_Bader_charge_e": 2.59, "cell's_moment_μB": 1.0, "guest's_Hirshfeld_moment_μB": 0.03, "highest_filled_level": {"over_the_film's_valence_edge_eV": 2.77, "share_on_the_guest": 0.01}, "film's_strain_energy_eV": 11.85, "atoms_within_3.6_Å_of_the_guest_xyz": "O 0.67 -0.13 -1.58; O 0.52 1.54 0.63; O -1.75 0.04 0.06; O 0.55 -1.36 0.98; Si -0.03 -2.89 0.49; Si -2.67 -0.41 1.29; Si 0.78 1.94 2.15; Si 1.06 -1.23 -2.69; Na 2.86 -1.41 0.46; O 0.34 0.75 3.16; O -1.97 -0.47 2.76; Na -2.64 0.88 -2.05; Na 1.00 3.29 -0.81"}, "highest_top": {"distance_from_the_lowest_site_Å": 7.9, "film's_bonds_changed_since_then": {"broken": {"Na–O": 18, "Si–O": 1}, "made": {"Na–O": 15, "Si–O": 4}}, "neighbours_Å": "O 1.77, Na 2.94, Na 3.02, Na 3.37", "guest's_Bader_charge_e": 0.32, "cell's_moment_μB": 1.0, "guest's_Hirshfeld_moment_μB": 0.43, "highest_filled_level": {"over_the_film's_valence_edge_eV": 3.16, "share_on_the_guest": 0.43}, "film's_strain_energy_eV": 2.19, "atoms_within_3.6_Å_of_the_guest_xyz": "O 1.41 -0.64 -0.86; Na -0.10 -0.74 -2.71; O 1.06 2.29 1.41; O -1.65 1.82 1.57; Na -1.41 -0.79 2.46; O -2.99 0.15 -0.01; O -1.84 -1.75 -1.61; Na 2.37 0.33 1.83; Si 2.92 -0.17 -1.14; Si -2.91 -0.61 -1.47; Na -1.38 -3.07 0.20; Si -3.05 1.56 0.76"}, "hops": [{"top_eV": 2.76, "top_is": "the highest point of a pull or a band, as no saddle converged", "neighbours_at_the_top_Å": "O 1.72, O 1.73, O 1.79, O 2.01", "next_site_eV": 1.32, "neighbours_there_Å": "O 1.82, O 1.87, O 1.91, O 2.03", "guest_moves_Å": 2.8, "film's_largest_move_Å": 2.3, "lesser_sites_passed": 4}, {"top_eV": 3.33, "neighbours_at_the_top_Å": "O 1.78, O 1.79, O 1.95, Na 3.31", "next_site_eV": 1.31, "neighbours_there_Å": "O 1.79, O 1.81, O 1.88, O 1.95, Na 3.33", "guest_moves_Å": 3.6, "film's_largest_move_Å": 3.7, "lesser_sites_passed": 5}, {"top_eV": 2.67, "neighbours_at_the_top_Å": "O 1.79, O 1.80, O 1.89, O 1.94, Na 3.29", "next_site_eV": 1.44, "neighbours_there_Å": "O 1.79, O 1.80, O 1.92, O 1.95, Na 3.38", "guest_moves_Å": 0.3, "film's_largest_move_Å": 2.6, "lesser_sites_passed": 2}, {"top_eV": 2.68, "top_is": "the highest point of a pull or a band, as no saddle converged", "neighbours_at_the_top_Å": "O 1.79, O 1.79, O 1.89, O 1.99, Na 3.43", "next_site_eV": 1.65, "neighbours_there_Å": "O 1.83, O 1.84, O 1.91, Na 3.16, Na 3.34", "guest_moves_Å": 0.4, "film's_largest_move_Å": 2.3}, {"top_eV": 2.87, "top_is": "the highest point of a pull or a band, as no saddle converged", "neighbours_at_the_top_Å": "O 1.75, O 2.11, O 2.21, Na 2.90, Na 3.05", "next_site_eV": 1.56, "neighbours_there_Å": "O 1.83, O 1.85, O 1.93, Na 3.08, Na 3.35", "guest_moves_Å": 0.9, "film's_largest_move_Å": 0.6}, {"top_eV": 3.35, "neighbours_at_the_top_Å": "O 1.77, Na 2.94, Na 3.02, Na 3.37", "next_site_eV": 2.48, "neighbours_there_Å": "O 1.92, O 1.92, O 1.96, Na 3.03", "guest_moves_Å": 5.9, "film's_largest_move_Å": 2.9, "lesser_sites_passed": 6}], "film's_bonds_changed_at_the_end": {"broken": {"Na–O": 17, "Si–O": 1}, "made": {"Na–O": 20, "Si–O": 3}}, "lasting_change_in_the_film_eV": 0.47}}}, "doubts": ["Some of these results are doubtful; see the notes after them."], "notes_on_the_results": {"doubts": ["At the lowest site in cell 1, in r²SCAN, r²SCAN+rVV10, PBEsol, HSE06 and DD-PBE0, an electron lies in the film, away from the guest.", "At the highest top in cell 1, in r²SCAN, r²SCAN+rVV10, PBEsol and HSE06, an electron lies in the film, away from the guest.", "The highest top in cell 1 is the highest point of a pull or a band, as no saddle converged, so it's rough."]}, "run_times": ["further relaxations at one charge, in r²SCAN at the searches' cutoff, in our DFT code, 2 runs (109 atoms): 113 to 155 s each on one H200.", "a stretch of the search for hops, in r²SCAN at the searches' cutoff, in our DFT code, 4 runs (109 atoms): 542 to 3,115 s each on one H200.", "searches for saddles and their ends with a learned potential, and not DFT, 4 runs (109 atoms): 1,038 to 1,254 s each on one shared H100.", "single points in r²SCAN, with the search for lower states, in our DFT code, 8 runs (108 to 109 atoms): 143 to 1,495 s each on 8 vCPUs (AMD EPYC, Intel Xeon).", "single points in r²SCAN, then r²SCAN+rVV10, then PBEsol, with the search for lower states, in our DFT code, 6 runs (109 atoms): 171 to 359 s each on 8 vCPUs (AMD EPYC, Intel Xeon).", "single points in HSE06, then DD-PBE0, with the search for lower states, in our DFT code, 6 runs (109 atoms): 28 to 40 s each on one H200.", "relaxations of the film with the guest taken out, in r²SCAN at the searches' cutoff, in our DFT code, 2 runs (108 atoms): 719 to 771 s each on 4 vCPUs (Intel Xeon)."]}